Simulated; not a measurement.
{"material": "amorphous Sb₄₉Ge₁₃Se₃₈", "family": "selector and phase-change alloys", "design": {"base": "Sb", "second": "Ge", "second_percent": 13, "third": "Se", "third_percent": 38, "fourth": null, "fourth_percent": 0}, "nominal_atomic_percent": {"Ge": 13.0, "Sb": 49.0, "Se": 38.0}, "method": "One cell of this glass, which learned potentials quenched from the melt and DFT then relaxed. One cell's values scatter about the glass's. The melts were cooled under a load, which was chosen to bring six trial glasses near their measured densities. So fast a quench leaves more disorder than a real glass has, and the composition may really crystallise or unmix. The cells were relaxed in r²SCAN+rVV10 at one k-point, without spin, first by VASP and then more tightly by our DFT code, which moved this cell's atoms by up to 0.90 Å. The density, the neighbours, the spectrum and HSE06's levels are our DFT code's, of the cells as it left them. The moduli, the formation energy and any dielectric constant are VASP's, of the cells as VASP had left them. A cell counts as relaxed if no force is over 0.15 eV/Å. A learned potential proposes how the ions follow a strain or a field, and directions in which it slides are pinned. That can leave one cell's modulus a fifth too high. The moduli are Voigt's averages, an upper bound. Neighbours are counted within 0.4 Å of the sum of their covalent radii but not across four-membered rings, and their means are over the atoms. The mean bond length averages each kind of bond's median. The formation energy is from the elements' crystals and molecules, whose runs had their own cutoff and k-meshes, with no correction. The electrons' responses are plain r²SCAN's. The spectrum is our DFT code's, of independent electrons on a 2×2×2 mesh, with the empty bands raised by HSE06's shift. Tauc's line is fitted where α is 100,000 to 400,000 per cm. The index is at 1550 nm, from that spectrum alone. The index leaves out the defects' absorption, below the Tauc gap or under 0.25 eV in r²SCAN. A nearly gapless cell's index can be a fifth from the others'. In plain r²SCAN this cell's gap is 0.43 eV at Γ, but 0.04 eV on the spectrum's mesh, so a gap at Γ overstates its band gap.", "check_against_measurements": {"summary": "Against measurements on chalcogenide films and glasses, this method's mean error, and its root-mean-square error in a change, were: density 3% low and 4% (32 cases, and 1 with no value); Young's modulus 14% low and 20% (32 cases); index 7% high and 11% (18 cases); dielectric constant κ 4% high and 24% (8 cases, and 2 with no value); Tauc gap 22% low and 29% (27 cases). Over amorphous materials of all sorts, they were 1% high and 2% for 50 bond lengths, and 1% high and 13% for 53 coordination numbers. Between like materials the Tauc gap did no better than predicting no change. There were too few cases to judge dielectric constant κ. No formation energy or thermal conductivity was compared. The check didn't have our DFT code's relaxation, spectra and levels, so the errors with those are untested.", "properties": {"density": {"bar": "met", "least_change_taken_as_resolved": "10%"}, "Young's modulus": {"bar": "missed, with an error in a change of 20%, against a bar of 13% and 44% for predicting no change", "least_change_taken_as_resolved": "22%"}, "refractive index": {"bar": "missed, with an error in a change of 11%, against a bar of 3.5% and 22% for predicting no change", "least_change_taken_as_resolved": "13%"}, "mean bond length": {"bar": "missed, with an error in a change of 2.7% among films, against a bar of 2% and 22% for predicting no change", "least_change_taken_as_resolved": "4%"}, "mean coordination number": {"bar": "missed, with an error in a change of 13% (15% among films), against a bar of 10% and 69% for predicting no change", "least_change_taken_as_resolved": "17%"}}, "failed": {"Tauc gap, between like materials": "an error in a change of 29%, against a bar of 9% and 24% for predicting no change"}}, "atoms_in_the_cell": {"Ge": 13, "Sb": 50, "Se": 39}, "density_g_per_cm3": 5.473, "youngs_modulus_gpa": null, "mean_coordination": 2.882, "mean_bond_length_angstrom": 2.682, "formation_energy_ev_per_atom": -0.05, "refractive_index": 4.326, "tauc_gap_ev": 0.463, "bulk_modulus_gpa": null, "shear_modulus_gpa": null, "hse06_gap_between_levels_at_gamma_ev": 0.582, "failures": ["It gave no response to a field. As VASP had left it, its gap in r²SCAN is under 0.25 eV, which is too narrow for a finite field."], "structure_from_the_learned_potential": {"cubic_cell_side_angstrom": 14.367, "positions_angstrom": {"Ge": [[9.264, 5.432, 0.489], [5.112, 14.335, 8.349], [2.893, 7.697, 0.777], [13.257, 11.816, 0.464], [10.001, 6.803, 3.674], [4.45, 12.86, 13.514], [2.176, 6.837, 11.936], [4.69, 6.901, 12.188], [12.938, 8.683, 4.232], [2.025, 2.781, 5.978], [11.724, 12.22, 3.963], [8.215, 3.661, 3.592], [2.964, 10.547, 10.899]], "Sb": [[8.372, 0.715, 6.742], [1.72, 13.427, 5.905], [4.04, 11.523, 3.102], [9.704, 4.874, 10.642], [12.217, 0.294, 12.438], [7.955, 2.388, 10.774], [5.41, 8.231, 6.677], [9.767, 0.265, 9.271], [0.498, 1.846, 2.642], [9.193, 10.31, 7.665], [8.611, 13.244, 13.576], [0.944, 8.419, 8.366], [12.641, 7.023, 11.623], [5.333, 9.108, 10.719], [6.348, 10.638, 8.078], [4.75, 4.952, 3.796], [7.171, 6.73, 8.524], [5.293, 10.516, 0.259], [9.014, 8.929, 11.568], [8.866, 4.86, 7.105], [3.688, 0.338, 0.905], [5.561, 4.342, 11.408], [8.063, 6.312, 12.477], [0.525, 6.179, 3.077], [5.611, 13.925, 3.239], [2.465, 13.937, 8.678], [11.016, 3.443, 2.225], [0.794, 10.525, 1.926], [10.312, 0.509, 0.82], [10.969, 1.591, 4.51], [9.36, 12.253, 5.448], [4.133, 3.857, 14.333], [7.247, 12.281, 1.497], [4.937, 4.892, 8.643], [11.469, 6.174, 7.131], [10.013, 11.814, 9.986], [11.007, 7.842, 9.435], [3.85, 1.927, 11.089], [2.121, 2.064, 13.337], [11.389, 4.212, 12.883], [6.074, 0.257, 12.247], [6.234, 13.069, 6.237], [6.462, 2.299, 8.286], [12.587, 0.839, 8.53], [8.494, 10.409, 3.316], [11.28, 8.861, 13.42], [0.735, 8.949, 11.164], [5.436, 7.309, 0.325], [0.79, 5.454, 8.405], [12.908, 11.503, 9.422]], "Se": [[13.981, 14.034, 14.294], [2.606, 7.755, 3.127], [11.176, 11.64, 1.687], [12.727, 4.415, 8.532], [13.037, 2.613, 11.646], [8.057, 5.984, 4.816], [6.191, 9.619, 4.025], [1.706, 2.296, 8.218], [3.199, 1.004, 4.892], [2.974, 3.736, 2.331], [12.84, 12.958, 7.251], [13.662, 10.897, 4.659], [6.3, 13.083, 10.015], [12.692, 9.28, 7.903], [5.857, 1.837, 0.325], [6.136, 2.889, 4.6], [12.944, 14.346, 3.912], [2.172, 9.776, 14.176], [9.358, 7.645, 1.606], [2.814, 11.207, 8.637], [7.259, 4.547, 1.526], [13.903, 14.065, 10.502], [14.276, 3.108, 4.852], [10.677, 8.644, 5.007], [1.411, 4.852, 10.861], [3.052, 4.956, 5.777], [13.418, 3.34, 1.111], [1.423, 6.098, 14.137], [12.505, 11.09, 12.701], [11.729, 5.228, 4.007], [9.047, 0.403, 3.176], [9.471, 2.358, 13.48], [1.804, 12.913, 2.322], [3.78, 7.585, 8.812], [2.573, 12.603, 12.1], [3.409, 11.451, 5.626], [13.22, 7.983, 1.975], [14.367, 7.22, 5.429], [6.978, 10.469, 12.509]]}}, "structure_relaxed_by_dft": {"cubic_cell_side_angstrom": 14.531, "positions_angstrom": {"Ge": [[9.259, 5.416, 0.654], [5.181, 14.334, 8.531], [2.894, 7.725, 0.736], [13.283, 11.91, 0.173], [10.272, 6.887, 3.746], [4.653, 12.939, 13.655], [2.182, 6.988, 12.074], [4.734, 7.011, 12.223], [13.202, 8.74, 4.102], [2.183, 2.87, 6.118], [11.916, 12.317, 3.853], [8.136, 3.903, 3.936], [3.045, 10.687, 11.004]], "Sb": [[8.442, 0.528, 6.729], [1.82, 13.837, 5.91], [3.998, 11.654, 3.075], [10.063, 5.238, 11.068], [12.203, 0.388, 12.391], [7.676, 2.631, 10.983], [5.587, 8.214, 6.912], [9.949, 0.237, 9.199], [0.295, 1.207, 3.376], [9.453, 10.497, 7.46], [8.715, 13.408, 13.684], [1.126, 8.595, 8.51], [12.474, 7.065, 11.595], [5.37, 9.242, 10.894], [6.638, 10.729, 8.161], [4.792, 5.165, 3.728], [7.211, 6.584, 8.767], [5.448, 10.558, 0.288], [8.965, 8.685, 12.042], [9.097, 4.938, 7.367], [3.792, 0.247, 0.895], [5.168, 4.058, 11.264], [7.97, 6.144, 12.822], [0.778, 6.098, 3.393], [5.621, 14.019, 3.148], [2.494, 14.116, 8.79], [11.418, 3.58, 2.045], [0.695, 10.637, 1.661], [10.37, 0.568, 0.813], [10.276, 2.256, 4.414], [9.575, 12.447, 5.305], [4.223, 3.85, 14.423], [7.316, 12.451, 1.456], [5.023, 4.644, 8.457], [11.591, 6.38, 7.398], [10.219, 11.983, 9.781], [11.095, 8.381, 9.415], [3.622, 1.59, 11.293], [2.12, 2.046, 13.591], [11.521, 4.218, 13.365], [6.271, 0.252, 12.355], [6.189, 13.063, 6.342], [6.562, 2.141, 8.419], [12.709, 0.798, 8.278], [8.51, 10.561, 3.295], [11.356, 8.858, 13.64], [0.794, 9.164, 11.274], [5.42, 7.347, 0.207], [0.825, 5.67, 8.523], [13.171, 11.708, 9.425]], "Se": [[13.999, 14.12, 14.145], [2.685, 7.859, 3.109], [11.286, 11.867, 1.59], [12.883, 4.782, 8.964], [13.171, 2.741, 11.998], [8.342, 6.158, 5.048], [6.194, 9.986, 4.115], [2.276, 2.465, 8.409], [3.523, 1.165, 5.086], [3.227, 3.684, 2.308], [13.191, 13.039, 7.179], [13.881, 11.02, 4.455], [6.397, 13.122, 10.19], [13.015, 9.481, 7.91], [5.919, 1.78, 0.258], [6.127, 3.252, 5.012], [12.558, 0.1, 4.139], [2.29, 9.82, 14.256], [9.41, 7.641, 1.725], [3.11, 11.433, 8.756], [7.291, 4.439, 1.808], [13.892, 14.418, 10.437], [14.435, 2.839, 5.38], [10.977, 8.796, 4.94], [1.504, 4.999, 10.922], [2.834, 5.164, 5.566], [13.855, 2.857, 1.601], [1.456, 6.118, 14.254], [12.216, 11.166, 12.698], [11.906, 5.218, 4.087], [8.878, 0.595, 2.977], [9.555, 2.476, 13.695], [1.688, 13.01, 2.137], [3.929, 7.724, 8.939], [2.685, 12.673, 12.328], [3.35, 11.768, 5.6], [13.565, 7.791, 1.98], [0.03, 7.424, 5.517], [7.19, 10.543, 12.772]]}}, "structure_as_vasp_had_left_it": {"cubic_cell_side_angstrom": 14.518, "positions_angstrom": {"Ge": [[9.21, 5.42, 0.719], [5.129, 14.314, 8.488], [2.905, 7.737, 0.721], [13.318, 11.885, 0.218], [10.172, 6.935, 3.784], [4.617, 12.952, 13.665], [2.187, 6.985, 12.047], [4.748, 6.993, 12.185], [13.2, 8.731, 4.068], [2.123, 2.882, 6.028], [11.84, 12.283, 3.844], [8.283, 3.767, 3.964], [3.032, 10.692, 10.998]], "Sb": [[8.421, 0.573, 6.744], [1.753, 13.765, 5.858], [4.028, 11.714, 3.059], [10.147, 5.282, 11.11], [12.207, 0.348, 12.405], [7.607, 2.656, 11.008], [5.587, 8.149, 6.919], [9.901, 0.24, 9.232], [0.439, 1.578, 2.976], [9.381, 10.426, 7.542], [8.69, 13.408, 13.651], [1.121, 8.604, 8.485], [12.542, 7.069, 11.643], [5.374, 9.269, 10.891], [6.557, 10.7, 8.174], [4.912, 5.138, 3.723], [7.179, 6.519, 8.8], [5.434, 10.575, 0.295], [8.955, 8.657, 12.044], [9.053, 4.926, 7.298], [3.803, 0.301, 0.931], [5.071, 4.033, 11.235], [7.978, 6.119, 12.851], [0.863, 6.104, 3.395], [5.694, 14.07, 3.184], [2.424, 14.071, 8.722], [11.171, 3.484, 2.389], [0.754, 10.65, 1.742], [10.41, 0.537, 0.772], [10.892, 1.642, 4.637], [9.47, 12.415, 5.412], [4.257, 3.885, 14.373], [7.335, 12.455, 1.468], [4.961, 4.636, 8.419], [11.54, 6.406, 7.402], [10.178, 11.966, 9.823], [11.091, 8.372, 9.482], [3.541, 1.539, 11.29], [2.108, 2.089, 13.623], [11.494, 4.171, 13.411], [6.209, 0.267, 12.334], [6.187, 13.06, 6.286], [6.509, 2.15, 8.435], [12.657, 0.805, 8.282], [8.469, 10.533, 3.333], [11.348, 8.842, 13.672], [0.783, 9.157, 11.261], [5.428, 7.307, 0.196], [0.829, 5.67, 8.496], [13.136, 11.7, 9.422]], "Se": [[14.048, 14.09, 14.143], [2.75, 7.879, 3.104], [11.275, 11.841, 1.561], [12.861, 4.784, 8.92], [13.102, 2.721, 11.947], [8.257, 6.195, 5.061], [6.129, 9.95, 4.087], [2.122, 2.421, 8.301], [3.38, 1.152, 4.949], [3.266, 3.719, 2.28], [13.125, 13.029, 7.173], [13.855, 11.016, 4.438], [6.328, 13.101, 10.163], [12.985, 9.467, 7.917], [5.95, 1.797, 0.21], [6.145, 3.202, 4.999], [12.946, 14.517, 4.039], [2.298, 9.839, 14.245], [9.323, 7.674, 1.743], [3.086, 11.408, 8.733], [7.263, 4.41, 1.852], [13.89, 14.412, 10.417], [14.409, 3.004, 5.09], [10.982, 8.839, 4.932], [1.479, 4.991, 10.908], [2.843, 5.155, 5.527], [13.541, 3.047, 1.383], [1.444, 6.139, 14.233], [12.273, 11.127, 12.717], [11.871, 5.32, 4.099], [9.142, 0.426, 3.14], [9.517, 2.447, 13.693], [1.705, 13.092, 2.17], [3.906, 7.717, 8.938], [2.658, 12.684, 12.315], [3.404, 11.784, 5.597], [13.616, 7.844, 1.933], [0.027, 7.409, 5.503], [7.193, 10.549, 12.756]]}}, "notes_on_the_results": {"why_null": "Values of youngs_modulus_gpa, bulk_modulus_gpa and shear_modulus_gpa that aren't known to be sound are left out."}, "run_times": ["melt and quench on a learned NEP in LAMMPS, and an anneal on PET-MAD-S 1.6, 6 runs (98 to 102 atoms): 952 to 1,111 s each on 4 vCPUs (AMD EPYC).", "r²SCAN+rVV10 relaxation in our DFT code, 6 runs (98 to 102 atoms): 73 to 332 s each on 8 vCPUs (AMD EPYC, Intel Xeon).", "r²SCAN optical spectrum and HSE06 levels in our DFT code, 6 runs (98 to 102 atoms): 115 to 218 s each on 16 vCPUs (AMD EPYC, Intel Xeon)."]}